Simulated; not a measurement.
{"formula": "Cs3HSe2O8", "space_group": "C2/m", "property": "electronic permittivity and Born charges", "method": {"name": "HSE06 perturbation theory, with the ions held, on the structure from r²SCAN", "program": "dft", "known_error": "In our tests of HSE06 on 19 crystals without moments, the electronic permittivity was typically 2% from the measured one, and at worst 35% too low, but no tested crystal was molecular or hydrogen-bonded."}, "notes": ["The indices and the reflectance, at normal incidence, hold well below the gap and above the vibrations, and the polarisability is by Clausius and Mossotti's relation. A single permittivity is a mean over directions, and the single index and the reflectance follow from the mean electronic permittivity. The principal indices are listed lowest first, and the birefringence is their spread.", "Tensors have x along a and y in the plane of a and b, and a Born tensor is that of the atom at its site's listed position, with a row for each direction of the field. An element's sites are numbered in the structure's order.", "The remaining notes are on the crystal's structure and ground state.", "The gap in r²SCAN is typically 20 to 30% too narrow, by our tests."], "caution": "Some of these results are doubtful; see the notes after them.", "values": {"electronic_permittivity": 2.47, "refractive_index": 1.57, "principal_refractive_indices": [1.549, 1.569, 1.593], "birefringence": 0.044, "reflectance_below_the_gap": 0.049, "electronic_polarisability_Å3_per_formula_unit": 21.4, "electronic_permittivity_tensor": [[2.52, 0, -0.05], [0, 2.46, 0], [-0.05, 0, 2.42]], "born_charges_e": [{"site": "Cs1", "mean": 1.33, "tensor": [[1.25, 0, 0.11], [0, 1.46, 0], [0.03, 0, 1.29]]}, {"site": "Cs2", "mean": 1.38, "tensor": [[1.42, 0, 0.03], [0, 1.42, 0], [0.08, 0, 1.31]]}, {"site": "H", "mean": 1.02, "tensor": [[2.27, 0, -0.44], [0, 0.33, 0], [-1.6, 0, 0.46]]}, {"site": "Se", "mean": 3.13, "tensor": [[3.08, 0, -0.43], [0, 3.07, 0], [-0.2, 0, 3.26]]}, {"site": "O1", "mean": -1.34, "tensor": [[-1.92, 0, 0.09], [0, -1.08, 0], [0.14, 0, -1.02]]}, {"site": "O2", "mean": -1.6, "tensor": [[-1.84, 0, 0.54], [0, -0.94, 0], [1.02, 0, -2.01]]}, {"site": "O3", "mean": -1.38, "tensor": [[-1.25, 0.2, -0.03], [0.25, -1.68, 0.21], [-0.13, 0.3, -1.2]]}]}, "structure": {"cell": {"a": 10.932, "b": 6.382, "c": 8.458, "beta": 112.09}, "sites": [["Cs", "2a", 0, 0, 0], ["Cs", "4i", 0.1973, 0, 0.609], ["H", "2b", 0, 0.5, 0], ["Se", "4i", 0.4301, 0, 0.2358], ["O", "4i", 0.2893, 0, 0.2608], ["O", "4i", 0.3961, 0, 0.0214], ["O", "8j", 0.0165, 0.2875, 0.3112]], "relaxed_in": "r²SCAN", "starting_structure": "a calculated one from the Materials Project"}, "ground_state": {"method": "r²SCAN", "program": "dft", "energy_above_hull_meV_per_atom": 0, "magnetic_order": "none"}, "notes_on_the_results": {"notes": ["The structure's stability wasn't tested in HSE06. In r²SCAN a vibration at Γ is imaginary, at 618i cm⁻¹."]}, "run_times": {"this_property": ["HSE06 single point (14 atoms, 15 k-points): 11 s on 16 vCPUs (Intel Xeon).", "HSE06 DFPT permittivity and Born charges with their ground state (14 atoms, 15 k-points, further k-points of its own for the field's response): 53 s on 16 vCPUs (Intel Xeon).", "Together these used 17 vCPU-minutes."]}}